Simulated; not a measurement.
{"formula": "SrCaF4", "space_group": "R-3m", "property": "infrared spectrum", "method": {"name": "r²SCAN, from the harmonic vibrations at Γ and the Born charges", "program": "dft", "known_error": "In our tests of r²SCAN on 200 measured infrared and Raman lines of 41 crystals, half of the frequencies were within 1.6% and nine in ten within 7%, soft ones worst, but no intensity was compared with a measurement."}, "notes": ["By symmetry, the optical modes are 2A1g + 2Eg, seen in Raman spectra alone; and 3A2u + 3Eu, seen in infrared spectra alone.", "Only a few kinds of bond are examined in naming a mode's motion, so it may also stretch others.", "The lines are at their harmonic, transverse frequencies. Stability away from Γ wasn't calculated. Intensities are areas, averaged over directions and for a mole of the formula as it's written. A relative one has the largest as 100, and is null where symmetry forbids the line. Brackets give the direction of the field that is absorbed. Only the main shares of the kinetic energy are given.", "The remaining notes are on the crystal's structure and ground state.", "The gap of a halide in r²SCAN is typically 25 to 35% too narrow, by our tests."], "structure": {"cell": {"a": 3.979, "c": 19.408}, "sites": [["Sr", "3a", 0, 0, 0], ["Ca", "3b", 0, 0, 0.5], ["F", "6c", 0, 0, 0.1292], ["F", "6c", 0, 0, 0.3794]], "relaxed_in": "r²SCAN", "starting_structure": "a calculated one from the Alexandria database"}, "values": {"infrared_active_lines": 6, "strongest_line_cm-1": 216, "its_intensity_km_per_mol": 760, "total_intensity_km_per_mol": 1460, "highest_polar_longitudinal_frequency_cm-1": 443, "lines": [{"frequency_cm-1": 118, "symmetry": "Eu (⊥ c)", "relative_intensity": 0, "raman_active": false, "kinetic_energy": "Ca 44%, Sr 36%, F 20%"}, {"frequency_cm-1": 210, "symmetry": "A2u (∥ c)", "relative_intensity": 22, "raman_active": false, "kinetic_energy": "Sr 48%, F 47%", "motion": "stretches Sr–F"}, {"frequency_cm-1": 216, "symmetry": "Eu (⊥ c)", "relative_intensity": 100, "raman_active": false, "kinetic_energy": "F 60%, Ca 36%", "motion": "stretches Ca–F"}, {"frequency_cm-1": 266, "symmetry": "Eg", "relative_intensity": null, "raman_active": true, "kinetic_energy": "F 100%"}, {"frequency_cm-1": 269, "symmetry": "A2u (∥ c)", "relative_intensity": 34, "raman_active": false, "kinetic_energy": "F 65%, Ca 35%", "motion": "stretches Ca–F"}, {"frequency_cm-1": 271, "symmetry": "Eu (⊥ c)", "relative_intensity": 27, "raman_active": false, "kinetic_energy": "F 83%, Sr 17%", "motion": "stretches Sr–F"}, {"frequency_cm-1": 304, "symmetry": "A1g", "relative_intensity": null, "raman_active": true, "kinetic_energy": "F 100%", "motion": "stretches Sr–F"}, {"frequency_cm-1": 307, "symmetry": "Eg", "relative_intensity": null, "raman_active": true, "kinetic_energy": "F 100%", "motion": "stretches Sr–F"}, {"frequency_cm-1": 315, "symmetry": "A2u (∥ c)", "relative_intensity": 8, "raman_active": false, "kinetic_energy": "F 51%, Ca 41%"}, {"frequency_cm-1": 329, "symmetry": "A1g", "relative_intensity": null, "raman_active": true, "kinetic_energy": "F 100%"}]}, "ground_state": {"method": "r²SCAN", "program": "dft", "energy_above_hull_meV_per_atom": 15, "magnetic_order": "none"}, "notes_on_the_results": {"notes": ["The Born charges, as means over directions and each element's atoms, are 2.40 for Sr, 2.35 for Ca and −1.19 for F."]}, "run_times": {"this_property": ["r²SCAN DFPT Γ-point phonons, permittivity and Born charges with their ground state (6 atoms, 108 k-points, further k-points of its own for the field's response): 30 s on 4 vCPUs (Intel Xeon)."]}}